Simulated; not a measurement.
{"formula": "CaMg2Zn2In2", "space_group": "R-3m", "property": "optical response and colour of a metal", "method": {"name": "r²SCAN", "program": "dft", "known_error": "In our tests on 21 metals, its reflectance near 633 nm missed the measured one by 4 percentage points in the median, but by 19 to 28 in copper, TiN and AuAl₂, and in an earlier test by 38 in VN."}, "notes": ["The spectrum is that of independent particles, without local fields or spin–orbit coupling. The free electrons' damping isn't calculated, but taken as 0.1 eV. The transitions between bands are smeared by 0.1 eV, and their lifetimes, which would smooth peaks and dips, are left out.", "A reflectance is a flat surface's at normal incidence, and the colour is that of its mirror reflection in daylight. They and ε are means over polarisations. The film is free-standing and has that mean ε, and the sunlight is AM1.5G. The sphere is far smaller than the wavelength, and a value for a range is a mean over photon energy.", "The lowest plasmon is taken as the first energy at which ε₁ rises through zero with an ε₂ under 2, or under 5 if that zero is sharp. The strongest peak of energy loss can lie far higher. Over 8 eV ε₁ often grazes zero, so the plasmon can be many eV wide, and another zero could have counted. Its energy hasn't been tested against measurement."], "structure": {"cell": {"a": 4.607, "c": 26.157}, "sites": [["Ca", "3a", 0, 0, 0], ["Mg", "6c", 0, 0, 0.1344], ["Zn", "6c", 0, 0, 0.4091], ["In", "6c", 0, 0, 0.2523]], "relaxed_in": "r²SCAN", "starting_structure": "a calculated one from the Alexandria database"}, "values": {"unscreened_plasma_energy_of_free_electrons_eV": 4.39, "least_unscreened_plasma_energy_over_polarisations_eV": 3.59, "polarisation_of_plasmon_and_onset": "across c", "lowest_plasmon_eV": 11.34, "interband_onset_eV": null, "reflectance_percent": {"450 nm": 62, "550 nm": 60, "633 nm": 61, "650 nm": 61}, "permittivity_at_633_nm": {"ε1": -4.4, "ε2": 27}, "interband_ε2": {"0.5 eV": 13, "0.75 eV": 16, "1 eV": 25, "1.25 eV": 44, "1.5 eV": 35, "2 eV": 26, "3 eV": 14, "5 eV": 3.7}, "plasmonic_quality_−ε1/ε2_at_633_nm": 0.17, "colour_CIELAB": {"L*": 83, "a*": 0, "b*": -1, "C*": 1}, "sunlight_absorbed_by_an_opaque_piece_percent": 38, "daylight_through_a_10_nm_film_percent": 17, "width_of_hyperbolic_range_eV": 0.0, "absorption_of_a_small_sphere_in_water_um2_per_um3": {"400 to 700 nm": 13, "700 to 1350 nm": 3.6}, "mean_interband_ε2_from_800_to_2500_nm": 27}, "ground_state": {"method": "r²SCAN", "program": "dft", "energy_above_hull_meV_per_atom": 77, "magnetic_order": "none"}, "notes_on_the_results": {"notes": ["The free electrons' plasma energy is 4.39 eV (4.7 across c and 3.6 along c). The plasmon is given for light polarised across c, where the crystal conducts best. That polarisation's ε₁ first rises through zero at 0.82 eV, but with an ε₂ of 27 that is too damped to count as a plasmon. The lowest zero that is sharp, or has little loss, is the plasmon at 11.34 eV.", "Up to 8 eV, the mean ε₂ of the transitions between bands has a local peak of 43 at 1.3 eV. For light polarised across c, the ε₂ of the transitions between bands is already over 1 at 0.3 eV, the lowest energy that is looked at, so no onset is given. A clear window, in which it stays under 1 just above the plasmon, is looked for only where the plasmon lies under 5 eV.", "At 633 nm, depending on the polarisation, it reflects 60% across c and 64% along c, a contrast of 4 points.", "The absorption of a small sphere of it in water has no strong, clear peak between 0.5 and 5 eV, but rises to 110 μm² per μm³ by 5 eV. The sphere's plasmon needs ε₁ near −3.5 and a small ε₂.", "From 1.35 eV to 1.66 eV, ε₁ is negative for one polarisation and positive for another, and that is the widest of several such stretches. But to count as hyperbolic it has to be larger in size than ε₂ in both, and no such range is 0.05 eV wide. Within that stretch it comes nearest at 1.60 eV, where ε is −3.2 + 35i across c and 3.8 + 35i along c."]}, "run_times": {"this_property": ["r²SCAN single point with independent-particle optics (7 atoms, 400 k-points, 92 bands, k·p interpolation between the k-points): 96 s on 4 vCPUs (AMD EPYC)."]}}